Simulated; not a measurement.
{"formula": "BaSrAuAs", "space_group": "F-43m", "property": "band gap under pressure", "method": {"name": "r²SCAN+rVV10, from cells of slightly less and more volume with the shape and atoms relaxed, at 0 K", "program": "dft", "known_error": "In our tests of r²SCAN on nine mostly stiff crystals without moments, the gap's dE/d ln V was on average 1.0 eV from the measured one and its dE/dP 7 meV per GPa, though a soft crystal's error per GPa can be many times that."}, "notes": ["The slopes leave out spin–orbit coupling, which can change them."], "caution": "Some of these results are doubtful; see the notes after them.", "structure": {"cell": {"a": 7.752}, "sites": [["Ba", "4a", 0, 0, 0], ["Sr", "4b", 0.5, 0.5, 0.5], ["Au", "4c", 0.25, 0.25, 0.25], ["As", "4d", 0.75, 0.75, 0.75]], "relaxed_in": "r²SCAN+rVV10", "starting_structure": "a calculated one from the Alexandria database"}, "values": {"gap_slope_with_pressure_meV_per_GPa": -12.7, "gap_slope_with_log_volume_eV": 0.57, "least_direct_gap_slope_with_log_volume_eV": 0.62, "hydrostatic_bulk_modulus_GPa": 45.0}, "ground_state": {"method": "r²SCAN+rVV10", "program": "dft", "energy_above_hull_meV_per_atom": 44, "band_gap_eV": 0.76, "band_gap_with_spin_orbit_eV": 0.71, "magnetic_order": "none"}, "notes_on_the_results": {"notes": ["With 2% less and more volume (steps of 0.02 in ln V), and the shape and atoms relaxed, the pressure changes by +0.94 and −0.86 GPa, which is a bulk modulus of 45.0 GPa.", "The r²SCAN+rVV10 gap changes by −11 meV when squeezed and by +11 meV when stretched, so dE/d ln V is 0.57 eV and dE/dP is −12.7 meV per GPa.", "The least direct gap changes by −13 meV when squeezed and by +12 meV when stretched, so its dE/d ln V is 0.62 eV and its dE/dP is −13.8 meV per GPa.", "A slope of under 1 eV in the volume is within the method's error, so even its sign is unsure.", "The remaining notes are on the crystal's structure and ground state.", "At its size, the gap in r²SCAN+rVV10 is typically 20 to 40% too narrow, by our tests, and can be under half the real one."]}, "run_times": {"this_property": ["r²SCAN+rVV10 relaxation in a fixed cell, 3 runs (4 atoms, 7×7×7 k-mesh, 1 step): 7 to 8 s each on 4 vCPUs (AMD EPYC), summing to 23 s.", "r²SCAN+rVV10 single point with band energies, 3 runs (4 atoms, 6×6×6 k-mesh, bands at 23 k-points): 9 s each on 4 vCPUs (AMD EPYC), summing to 27 s.", "Together these used 3.3 vCPU-minutes."]}}